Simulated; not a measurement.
{"formula": "WMnB", "space_group": "Pmma", "property": "electric field gradients and quadrupole couplings", "method": {"name": "r²SCAN", "program": "dft", "known_error": "In our tests on 74 crystals, none a known magnet or with a U, 83 quadrupole couplings lay typically 10% from the measured ones, but small ones can be far off, and in four salts with nearly degenerate d orbitals Fe's Mössbauer splittings were mostly 1.6 to 3 times too large."}, "notes": ["The gradients are for atoms at rest. Vzz is the tensor's principal value of largest size. A coupling is the size of eQVzz/h, for the isotope's tabulated quadrupole moment Q (Stone, IAEA, INDC(NDS)-0833, 2021). A site's number counts its element's sites in the structure's order.", "Spin–orbit coupling is left out, which can move the gradients at and beside W. In our tests it moved some heavy elements' by next to nothing, and Bi's in Bi₂Se₃ by over half.", "We haven't compared a gradient at W1 and W2 with measurement, so the known error doesn't cover it.", "The gradients are those of the magnetic state, whose order, uneven filling of the orbitals or slight distortion can give a site a gradient or an asymmetry that the structure's symmetry forbids. Where it makes a site's atoms differ, the largest is given. An NQR line leaves out the hyperfine field of that order, which would split it.", "The remaining notes are on the crystal's structure and ground state.", "A non-collinear magnetic order, of which none was calculated, may be lower.", "r²SCAN can give a metal moments that are too large, or that the real one lacks, and can choose the wrong order."], "caution": "Some of these results are doubtful; see the notes after them.", "structure": {"cell": {"a": 10.226, "b": 3.14, "c": 5.962}, "sites": [["W", "2e", 0.25, 0, 0.1452], ["W", "4i", 0.0454, 0, 0.7668], ["Mn", "2f", 0.25, 0.5, 0.7977], ["Mn", "4j", 0.1251, 0.5, 0.4297], ["B", "2e", 0.25, 0, 0.5515], ["B", "4j", 0.0876, 0.5, 0.0531]], "relaxed_in": "r²SCAN", "starting_structure": "a calculated one from the Alexandria database"}, "values": {"sites": {"W1": {"Vzz_1e21_V_per_m2": -8.25, "asymmetry": 0.87}, "W2": {"Vzz_1e21_V_per_m2": 7.95, "asymmetry": 0.02}, "Mn1": {"Vzz_1e21_V_per_m2": 1.23, "asymmetry": 0.77, "isotope": "55Mn", "quadrupole_coupling_size_MHz": 9.85, "highest_NQR_line_MHz": 2.71}, "Mn2": {"Vzz_1e21_V_per_m2": 0.74, "asymmetry": 0.08, "isotope": "55Mn", "quadrupole_coupling_size_MHz": 5.9, "highest_NQR_line_MHz": 1.77}, "B1": {"Vzz_1e21_V_per_m2": -0.28, "asymmetry": 0.31, "Vzz_axis": "along b", "isotope": "11B", "quadrupole_coupling_size_MHz": 0.277, "highest_NQR_line_MHz": 0.141}, "B2": {"Vzz_1e21_V_per_m2": 0.32, "asymmetry": 0.34, "Vzz_axis": "towards a neighbouring B", "isotope": "11B", "quadrupole_coupling_size_MHz": 0.319, "highest_NQR_line_MHz": 0.162}}}, "ground_state": {"method": "r²SCAN", "program": "dft", "energy_above_hull_meV_per_atom": 47, "magnetic_order": "antiferromagnetic"}, "notes_on_the_results": {"notes": ["By Löwdin's projections, B1's p orbital along the axis of Vzz holds 0.97 electrons, and the two across it 0.98 each on average; B2's p orbital along the axis of Vzz holds 0.88 electrons, and the two across it 0.96 each on average. These counts move charge from anions to cations, so they compare only between sites with like neighbours, and to about 0.03 electron. In our tests an imbalance of under 0.2 electron followed the gradient poorly.", "At W1, W2, Mn1 and Mn2, a coarser mesh of k-points may change the gradient by up to a quarter, or by 0.04 × 10²¹ V/m² where it is small.", "Where the asymmetry is near 1, Vzz's sign and axis say little.", "The remaining notes are on the crystal's structure and ground state.", "Another structure of this formula, one built by analogy with a form of WFeB, in space group Pnma, lies 42 meV per atom below the crystal."]}, "run_times": {"this_property": ["r²SCAN single point with electric field gradients, 2 runs (18 atoms, spin-polarised): 89 s (480 k-points) and 2.5 min (960 k-points) on 16 vCPUs (AMD EPYC).", "r²SCAN single point (18 atoms, 480 k-points, spin-polarised): 1.7 min on 16 vCPUs (AMD EPYC).", "Together these used 90 vCPU-minutes."]}}